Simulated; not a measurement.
{"molecule": "Ga(NH2)", "what": "The cross section and rate for the ionisation of amidogallium by electrons, with its polarisability, in the gas", "formula": "H2GaN", "ligands": {"NH2": "amido"}, "about": "Each species is calculated as one molecule in vacuum, in its lowest form found. Molecules are chosen to fill series, and some have never been made.", "series": ["The ions of M(NH2), in the gas", "The ions of GaX, in the gas", "The ions of GaHₙ(NH2), in the gas", "The ions of GaMeₙ(NH2), in the gas", "The ions of GaFₙ(NH2), in the gas", "The ions of GaClₙ(NH2), in the gas", "The ions of Ga(NH2)ₙ, in the gas"], "method": {"structure": "The lowest form found of the neutral, a singlet, from starts that the learned potential OrbMol-v2 proposed. It was relaxed in ωB97X-D3(BJ), in PySCF.", "cross_section": "The binary-encounter-Bethe (BEB) model of Kim and Rudd (Phys. Rev. A 50, 3954), a formula with no fitted constant, on the binding and kinetic energies of Hartree–Fock orbitals from PySCF 2.15.1. Those are in def2-TZVP. The level with the largest share (99%) of the orbital that ωB97X-D3(BJ)'s ion lacks is moved to ωB97M-V's vertical ionisation energy, as is any that lies above that, and the others keep Hartree–Fock's energies, which are often too deep. The rates depend strongly on those levels, so they're rougher than the peak. It's the total over all the ions that a collision gives, but leaves out excitation followed by autoionisation. Orbitals of like energies are listed together. Atoms beyond Ne have that basis uncontracted, and SBKJC core potentials, after Huo and Kim (Chem. Phys. Lett. 319, 576). Ionisation from those cores is left out.", "on_G₀W₀'s_levels": "The same sum, on ωB97X-D3(BJ)'s orbitals in that basis, with their binding energies from PySCF's G₀W₀ (density-fitted, by analytic continuation), and with no level moved. Each estimates a band of the photoelectron spectrum, without spin–orbit coupling, though beyond about 20 eV a real band often breaks up into satellites. Levels that DFT puts deeper than 40 eV only keep DFT's energies, and are marked so. A level's make-up is Löwdin's, in the free atoms' orbitals.", "dipole_and_polarisability": "ωB97M-V without its VV10 term, in PySCF, with all electrons in x2c-TZVPPall and diffuse functions. The polarisability is the electronic part alone, from the dipole in small static fields."}, "checks_against_measurements": ["On 13 measured peak cross sections of main-group molecules (etchants, CO2 and halides of Si, Ga, Ge and Sn), BEB on Hartree–Fock's levels is off by a mean of 1.54 Å² (20.6%), and it misses the limits that were set beforehand (20% in values, 50% in their differences, and 85% of those with the right sign). Its mean signed error is -9.8%, and its largest is 3.71 Å². Its differences between related molecules are 38% off, and 10 of the 11 that are clearly not zero have the right sign. On those 13, BEB on G₀W₀'s levels is off by 22.7%, and misses the limits too. On 7 more (alcohols, oxides of nitrogen and C2H2), which are too few to judge, the two are off by 12.5% and 20.6%, or 16.1% and 19.5% with a rough value for SiMe4.", "The rates, and the cross sections away from the peak, aren't checked.", "On 240 measured photoelectron bands up to 20 eV, of 50 small closed-shell molecules with no metal (matched in order), G₀W₀ is off by a mean of 0.24 eV (1.6%) and at most 1.0 eV, which passes the limit of 3% that was set beforehand. On 58 measured first bands of closed shells, many with heavy atoms, G₀W₀ is off by a mean of 0.15 eV (1.3%) and at most 0.5 eV, which passes the limit of 3% that was set beforehand. Radicals' aren't checked.", "On 16 measured polarisabilities (of hydrides, halides, three metallocenes and OsO4), ωB97M-V is off by a mean of 0.31 Å³ (3.6%), which passes the limit of 6% that was set beforehand, as do its trends. It had no case like this one, so this counts as unchecked."], "vertical_ionisation_energy_eV": {"ωB97M-V": 9.14, "PBE0-D3(BJ)": 9.03, "r²SCAN-D4": 9.05, "B2GP-PLYP-D3(BJ)": 9.06, "CCSD(T)": 9.18}, "Hartree–Fock_orbitals_[binding_eV,kinetic_eV,electrons]": [[8.7, 24.5, 2, "moved to the ionisation energy"], [10.3, 39.0, 2], [15.6, 37.7, 2], [16.9, 35.6, 2], [29.2, 104.4, 2], [31.2, 352.5, 8], [31.5, 294.9, 2], [122.4, 166.7, 6], [178.4, 88.7, 2], [422.1, 601.9, 2]], "BEB_cross_section_Å²": {"10 eV": 0.165, "12 eV": 0.744, "15 eV": 1.56, "20 eV": 2.83, "30 eV": 4.41, "50 eV": 5.65, "70 eV": 5.89, "100 eV": 5.7, "200 eV": 4.63, "500 eV": 2.9, "1000 eV": 1.85}, "its_peak": {"eV": 71, "Å²": 5.89}, "BEB_rate_coefficient_for_Maxwellian_electrons_m³_per_s": {"kT = 2 eV": {"value": 3.2e-16, "with_the_methods'_highest_and_lowest_ionisation_energies": [3.2e-16, 3.4e-16]}, "kT = 3 eV": {"value": 2.1e-15, "with_the_methods'_highest_and_lowest_ionisation_energies": [2.1e-15, 2.2e-15]}, "kT = 5 eV": {"value": 1.1e-14, "with_the_methods'_highest_and_lowest_ionisation_energies": [1.1e-14, 1.1e-14]}, "kT = 10 eV": {"value": 4.8e-14, "with_the_methods'_highest_and_lowest_ionisation_energies": [4.8e-14, 4.9e-14]}}, "on_G₀W₀'s_levels": {"G₀W₀_levels_[binding_eV,kinetic_eV,electrons,make-up]": [[9.0, 30.8, 2, "54% Ga 4s, 21% Ga 4p"], [9.4, 40.3, 2, "90% N 2p"], [14.5, 37.9, 2, "57% N 2p, 33% Ga 4s"], [15.9, 37.3, 2, "64% N 2p, 33% H 1s"], [25.1, 292.9, 2, "78% Ga 3d"], [25.8, 354.4, 8, "100% Ga 3d"], [26.2, 106.2, 2, "51% N 2s, 22% H 1s"], [104.4, 165.6, 6, "100% Ga 3p", "DFT's"], [155.3, 87.9, 2, "100% Ga 3s", "DFT's"], [390.9, 601.4, 2, "100% N 1s", "DFT's"]], "BEB_cross_section_Å²": {"10 eV": 0.258, "12 eV": 0.889, "15 eV": 1.73, "20 eV": 3.1, "30 eV": 4.8, "50 eV": 6.17, "70 eV": 6.43, "100 eV": 6.25, "200 eV": 5.13, "500 eV": 3.24, "1000 eV": 2.07}, "its_peak": {"eV": 72, "Å²": 6.43}, "BEB_rate_coefficient_for_Maxwellian_electrons_m³_per_s": {"kT = 2 eV": 3.9e-16, "kT = 3 eV": 2.4e-15, "kT = 5 eV": 1.2e-14, "kT = 10 eV": 5.3e-14}, "agreement": "Its first level, at 8.96 eV, is 2% below ωB97M-V's vertical ionisation energy. Its peak is 9% above that on Hartree–Fock's levels, and its rate at kT = 3 eV is 15% above theirs."}, "in_ωB97M-V": {"dipole_moment_D": 0.58, "mean_polarisability_Å³": 7.0}, "atoms_in_ωB97X-D3(BJ)_Å": "Ga 0.000 0.000 0.000; N 1.591 -0.709 -0.675; H 2.481 -0.228 -0.694; H 1.695 -1.632 -1.074", "run_times": ["ωB97X-D3(BJ) relaxations of a neutral species, with its vibrations, and its single points in four functionals and with spin–orbit coupling, and its ions at that structure, its Hartree–Fock orbitals and its dipole in small fields, in PySCF (4 atoms): 55 s on 4 vCPUs (Intel Xeon).", "ωB97X-D3(BJ) single points of a neutral and its cation, with the neutral's Hartree–Fock orbitals and G0W0 levels, in PySCF (4 atoms): 29 s on 4 vCPUs (AMD EPYC)."]}